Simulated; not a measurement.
{"formula": "Ca4In3Al", "space_group": "P4/mmm", "property": "relaxed structure and formation energy", "method": {"name": "r²SCAN", "program": "dft", "known_error": "On alloys and other crystals with few anions or none in our tests, it missed measured formation enthalpies by 0.05 eV per atom and volumes by 1.5% on average. Its competing phases and elements may have used any of our builds. Put on one zero, their energies agreed within 0.13 meV per atom in nine of ten, but about one magnetic run in fifty ended in another state."}, "notes": ["A learned potential took the relaxation's first steps, and DFT finished it. No distortion of lower symmetry was looked for, except any that an order of spins or orbitals brings, so the crystal may be unstable against one.", "The hull is built from a list of measured and predicted phases of these elements, in the same method. Most of those were relaxed by a learned potential and then loosely by DFT, which in a few left the potential's cell as it was.", "The states at the Fermi level are averaged over about 0.1 eV.", "A label such as Ca1 counts that element's sites, in the structure's order.", "The formation energy is relative to fcc Ca, tetragonal In and fcc Al.", "Our list of phases has no other structure of this formula, so none was compared."], "structure": {"cell": {"a": 3.815, "c": 15.193}, "sites": [["Ca", "2g", 0, 0, 0.1267], ["Ca", "2g", 0, 0, 0.381], ["In", "1c", 0.5, 0.5, 0], ["In", "2h", 0.5, 0.5, 0.2547], ["Al", "1d", 0.5, 0.5, 0.5]], "relaxed_in": "r²SCAN", "before_relaxation": {"source": "a calculated one from the Alexandria database", "space_group": "P4/mmm", "cell": {"a": 3.803, "c": 15.41}, "sites": [["Ca", "2g", 0, 0, 0.1284], ["Ca", "2g", 0, 0, 0.3827], ["In", "1c", 0.5, 0.5, 0], ["In", "2h", 0.5, 0.5, 0.2568], ["Al", "1d", 0.5, 0.5, 0.5]]}}, "values": {"formation_energy_eV_per_atom": -0.484, "energy_above_hull_meV_per_atom": 38, "cohesive_energy_eV_per_atom": 2.87, "band_gap_eV": 0.0, "states_at_fermi_level_per_eV_per_atom": 0.41, "unenhanced_sommerfeld_coefficient_mJ_per_K2_per_mol_of_atoms": 0.97, "density_g_per_cm3": 3.99, "volume_Å3_per_atom": 27.64, "magnetic_order": "none", "dimensions_of_bonding": 3, "is_polar": false, "nearest_neighbours_Å": {"Ca–Al": 3.25, "Ca–In": 3.31}, "neighbours": {"Ca1": "8 In (4 at 3.31 and 4 at 3.33 Å) and 6 Ca (4 at 3.82, 1 at 3.85 and 1 at 3.86 Å)", "Ca2": "4 Al at 3.25 Å, 4 In at 3.31 Å and 6 Ca (1 at 3.62, 4 at 3.82 and 1 at 3.86 Å)", "In1": "8 Ca at 3.31 Å [cube]", "In2": "8 Ca (4 at 3.31 and 4 at 3.33 Å)", "Al": "8 Ca at 3.25 Å"}, "shortest_distances_of_other_pairs_Å": {"In–Al": 3.73, "In–In": 3.82, "Al–Al": 3.82}, "lowest_mixture_of_other_formulas": [{"formula": "CaIn", "space_group": "I4/mmm", "share_of_atoms": 0.625, "formation_energy_eV_per_atom": -0.586, "structure_is_from": "the Materials Project"}, {"formula": "CaAl2", "space_group": "Fd-3m", "share_of_atoms": 0.188, "formation_energy_eV_per_atom": -0.363, "structure_is_from": "the Materials Project"}, {"formula": "Ca2In", "space_group": "Pnma", "share_of_atoms": 0.188, "formation_energy_eV_per_atom": -0.468, "structure_is_from": "the Materials Project"}], "energy_above_that_mixture_meV_per_atom": 38}, "notes_on_the_results": {"notes": ["No moments survive from a start with parallel spins."]}, "run_times": {"relaxation_and_ground_state": ["The learned potential PET-MAD, first guess at the structure, which DFT may not use (8 atoms): 14 s on 4 vCPUs (Intel Xeon).", "r²SCAN single point, 4 runs (8 atoms): from 7 s (243 k-points, light settings) to 15 s (36 k-points, spin-polarised) on 4 vCPUs (AMD EPYC), summing to 45 s.", "r²SCAN relaxation (8 atoms, 196 k-points, 4 steps): 18 s on 4 vCPUs (AMD EPYC).", "r²SCAN single point with band energies (8 atoms, 200 k-points, bands at 111 k-points): 9 s on 16 vCPUs (AMD EPYC).", "Together these used 7.5 vCPU-minutes."]}}